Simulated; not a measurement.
{"formula": "TlPuSiS4", "space_group": "P-1", "property": "magnetic ground state among collinear orders", "method": {"name": "r²SCAN+rVV10", "program": "dft", "known_error": "On compounds of Ce, Yb and the actinides in our tests, it told rightly whether a magnet has a net moment or is an antiferromagnet in 29 of 41, and gave moments to 30 of 43 that have no magnetic order."}, "notes": ["The moments are spins alone, and a site's is that within a sphere whose radius is about 0.4 of its atom's shortest bond.", "The values with spin–orbit coupling rest on a further run, with no atom moved and the spins started along c. All the others leave it out. A small change in an actinide's spin doesn't show that the coupling matters little.", "A partly filled 5f shell has several states in r²SCAN, and a calculation can end in one that is up to 0.1 eV per atom above the lowest, with another gap and another ranking of the magnetic orders. An order of the 5f electrons can distort a crystal far more here than it really does: in our tests it strained a cubic one by 3.5%.", "The moments on plutonium are the spins alone, without the orbital moment, which opposes the spin and is usually as large or larger. The real moments on plutonium, and their order, may be quite different, or they may vanish. With five 5f electrons plutonium's real moment is about 1 μB at most, and with six it is zero, so a larger spin here doesn't mean a larger real moment.", "r²SCAN puts the filled 5f levels of plutonium too high and the empty ones too low, so the real gap may be much wider than r²SCAN's.", "With spin–orbit coupling a gap in r²SCAN+rVV10 is usually too narrow, so it needn't be nearer the real one than the gap without."], "caution": "Some of these results are doubtful; see the notes after them.", "values": {"magnetic_order": "ferromagnetic", "kind_of_order_is_decided_in_this_method": false, "net_moment_μB_per_formula_unit": 5.0, "magnetisation_T": 0.34, "site_moments_μB": {"Pu": 4.76}, "with_spin_orbit": {"sizes_of_spin_moments_μB": {"Pu": 4.58}, "net_spin_moment_μB_per_formula_unit": 4.85}, "without_it_on_the_same_k_points": {"sizes_of_spin_moments_μB": {"Pu": 4.76}, "net_spin_moment_μB_per_formula_unit": 5.0}, "list_of_orders_from_another_structure_or_filling": [{"order": "spins opposed in half of the Pu–Pu pairs at 4.36 Å, half at 4.99 Å, all of the bridged Pu–Pu pairs at 6.46 Å, none of the other Pu–Pu pairs at 6.47 Å and half of the Pu–Pu pairs at 8.02 Å", "energy_meV_per_magnetic_atom": -38}, {"order": "spins opposed in half of the Pu–Pu pairs at 4.36 Å, half at 4.99 Å, all of the bridged Pu–Pu pairs at 6.46 Å, all of the other Pu–Pu pairs at 6.47 Å and half of the Pu–Pu pairs at 8.02 Å", "energy_meV_per_magnetic_atom": -37}, {"order": "spins opposed in none of the Pu–Pu pairs at 4.36 Å, none at 4.99 Å, none of the bridged Pu–Pu pairs at 6.46 Å, none of the other Pu–Pu pairs at 6.47 Å and all of the Pu–Pu pairs at 8.02 Å", "energy_meV_per_magnetic_atom": -0.1}, {"order": "parallel spins", "energy_meV_per_magnetic_atom": 0}]}, "structure": {"cell": {"a": 6.473, "b": 6.574, "c": 8.565, "alpha": 89.39, "beta": 71.95, "gamma": 84.98}, "sites": [["Tl", "2i", 0.2355, 0.2483, 0.0652], ["Pu", "2i", 0.2647, 0.2872, 0.5524], ["Si", "2i", 0.2853, 0.7506, 0.3153], ["S", "2i", 0.0857, 0.7696, 0.1629], ["S", "2i", 0.0954, 0.7287, 0.5673], ["S", "2i", 0.4854, 0.5108, 0.7345], ["S", "2i", 0.4871, 0.9942, 0.2898]], "relaxed_in": "r²SCAN+rVV10", "starting_structure": "a calculated one from the Alexandria database"}, "ground_state": {"method": "r²SCAN+rVV10", "program": "dft", "energy_above_hull_meV_per_atom": 0}, "notes_on_the_results": {"notes": ["By their coarse meshes of k-points, the list's energies can be several meV off.", "The crystal's relaxation began in space group P2_1/m with 14 atoms in the primitive cell, and didn't keep that symmetry.", "One compound that might be among its lowest competing phases, Pu₄Si₃S₁₂ (structure by analogy, space group R3c, with 38 atoms in its primitive cell), went uncalculated, so the energy above the hull may be too low.", "The magnetic order is undecided, since an order that lay near or below parallel spins in rougher runs has no final run on this structure. The values are for the lowest that has one.", "This is the lowest state found from ten collinear starts. The list's distances and energies, per Pu, are from rougher runs with fewer k-points, on the structure to which parallel spins first relaxed. With the two compared states relaxed and with the full k-points, the best other state lies 5.4 meV per Pu higher. The list leaves out further states, from +1.2 up.", "Parallel spins gain 88 meV per Pu by a distortion that changes the crystal's symmetry, to which an opposed order led. Much of that gain may come from another filling of the f orbitals, and not from the atoms' moves.", "Another order, which lay 37 meV per Pu below parallel spins in the rougher runs, has no final run on this state's structure. So their lead may be smaller.", "The list is from before parallel spins gained 88 meV per Pu, so its differences hold much of that gain, and aren't couplings of the spins."]}}